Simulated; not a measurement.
{"material": "amorphous SiO₂/largely crystalline HfO₂ with an oxide layer of 75% Eu and 25% Ga", "family": "dipole layers between amorphous silica and largely crystalline hafnia", "design": {"dopant": "Ga", "codopant": "Eu", "share": 75}, "added_cations_1e14_per_cm2": {"Eu": 5.44, "Ga": 1.81}, "method": "Learned potentials made this structure. NEP89 quenched the two films, and PET-MAD relaxed them, and then, with every mass set to 25 u, melted the middle of the stack at 5000 K, held it at 3200 K for 4.5 ps, cooled it to 1400 K in 9 ps and then to 100 K, and relaxed it. r²SCAN in VASP at 420 eV (PAW, Γ point, dipole correction) then relaxed it for up to 12 steps, towards 0.12 eV/Å. Atoms tagged 0 stayed where the potentials put them, and those tagged 2 moved as one body. A threshold shift is the vacuum step of a blank, which is the same stack with a layer of HfO₂, less this stack's. The learned potential is poor for open 4f shells, so it melted Y in place of Eu, and only the DFT relaxation tells the two apart. There Eu is trivalent, with its 4f electrons held in the core, so their levels are left out of the gap. Our DFT code has no PAW file of Eu, Gd or Yb with 4f in the core, so VASP calculated these cells. The undoped ones are our DFT code's.", "check_against_measurements": "This method missed its check: for six elements, differences between mean shifts were 0.32 V off, where 0.25 was allowed and predicting no change gives 0.44. That supports a large change's direction, and not its size. The other quantities are unchecked. No measured shift was compared for Eu. No measured shift was compared for Ga.", "limits": "There is no silicon channel, gate metal or fixed charge, and the layer was put at the interface by hand. The potentials have no explicit long-range electrostatics. PET-MAD's energies favour large dipoles more than r²SCAN's do, so it probably exaggerates differences between layers. The slab's free faces can set its gap. The melt's height is fixed by an assumed volume for each oxide, which the added thickness mostly repeats.", "note": "This is one small glass. Its step scatters from glass to glass by 0.6 to 1.2 V, depending on the layer, so only the mean of many is a prediction. A state's shares are of its weight inside VASP's PAW spheres, and another division would give other shares.", "zero_of_the_shifts": "The blank only adds HfO₂ to HfO₂, which should shift nothing, yet its vacuum step lies 0.26 ± 0.05 V from that of the stack with no layer, for an unknown cause. So the zero of these shifts is unsure by about that much, and those from the blank were mostly more negative than the measured ones.", "threshold_shift_of_all_cells_V": {"mean": -0.338, "standard_error": 0.074, "cells": 128, "mean_from_the_stack_with_no_layer": -0.073}, "r2SCAN": {"vacuum_step_hafnia_less_silica_eV": -2.447, "slab_gap_eV": 3.371, "highest_filled_state_shares": {"Si": 0.01, "O": 0.9, "Hf": 0.01, "Eu": 0.08, "Ga": 0.01}, "lowest_empty_state_shares": {"Si": 0.0, "O": 0.18, "Hf": 0.71, "Eu": 0.0, "Ga": 0.1}, "threshold_shift_V": 0.754, "largest_force_left_eV_per_angstrom": 0.158, "dopants": {"Eu": {"effective_coordination_number": 5.25, "oxygen_bond_angstrom": 2.312, "share_of_its_oxygens_on_Si": 0.6, "share_of_its_oxygens_on_Hf": 0.53}, "Ga": {"effective_coordination_number": 3.95, "oxygen_bond_angstrom": 1.897, "share_of_its_oxygens_on_Si": 0.0, "share_of_its_oxygens_on_Hf": 0.88}}, "Si_O_Si_bridges": 38, "oxygens_on_one_Si": 20, "O_O_bonds": 0}, "structure_from_the_learned_potentials": {"cell_angstrom": [10.5, 10.5, 29.0], "elements": "Si O O O O O Si O O O O O Si Si O Si O O O Si O O O Si O Si Si Si O O Si Si O Si Si Si O O O Si Si O Si O O Si O O O O O Si O Si O O O O Si O Si O Si O O O O O O O O O O O O O O O Hf Hf O O O O O Hf Hf Hf Hf O O O O O O O Hf O Hf Hf O Hf O Hf Hf O O O O O Hf O O O O O O Hf O O O Hf O O Hf Hf O Hf O O Hf O Hf Hf O Hf O O O O O O Hf Hf Eu O O O O O O Eu O Ga O Eu O O Eu Eu O O Ga Eu", "tags": "11011111001111111000010010000111011000100000100000101010101000101110011111122212122121211121221121222221222111211212211212111112221221221112221111111111111111111111", "positions_angstrom": [[3.249, 1.17, 11.425], [3.056, 5.302, 12.475], [5.498, 1.942, 7.768], [3.548, 8.427, 13.207], [7.58, 4.148, 13.532], [3.612, 7.279, 10.337], [2.464, 6.666, 9.433], [3.28, 3.877, 14.612], [8.62, 5.064, 6.668], [3.021, 6.167, 7.975], [6.593, 0.335, 14.025], [6.874, 7.176, 11.249], [3.179, 8.662, 14.743], [6.643, 3.574, 12.378], [8.965, 6.655, 14.799], [7.784, 5.814, 10.829], [8.44, 10.11, 18.388], [2.45, 4.68, 5.766], [6.457, 4.384, 7.997], [3.416, 8.642, 6.229], [3.221, 0.674, 7.408], [8.176, 5.887, 9.254], [1.993, 8.897, 7.025], [6.089, 3.212, 6.946], [9.017, 5.756, 11.811], [8.752, 9.887, 7.29], [2.376, 6.126, 6.46], [6.188, 8.374, 7.78], [5.011, 3.895, 5.942], [4.561, 0.703, 12.239], [1.485, 5.61, 11.832], [6.186, 0.596, 12.5], [9.232, 0.253, 5.991], [7.322, 8.702, 10.668], [3.512, 3.811, 13.017], [0.744, 7.982, 7.552], [3.233, 3.182, 7.761], [9.786, 8.64, 7.463], [1.171, 7.701, 9.118], [7.53, 5.58, 7.784], [8.826, 3.444, 6.57], [0.48, 1.343, 7.608], [0.002, 1.269, 6.049], [3.533, 9.895, 5.199], [1.729, 5.447, 10.236], [3.462, 3.5, 6.162], [7.404, 2.807, 6.098], [4.726, 8.61, 7.163], [8.807, 0.345, 8.61], [3.287, 2.171, 5.255], [2.281, 7.333, 15.288], [3.953, 1.818, 8.31], [1.881, 0.315, 11.554], [2.821, 0.724, 5.802], [3.72, 1.551, 9.889], [9.991, 2.781, 5.642], [6.871, 2.004, 11.982], [9.069, 2.975, 8.112], [7.828, 8.619, 18.808], [6.768, 6.92, 7.362], [9.789, 1.638, 8.669], [0.836, 6.633, 6.622], [3.427, 2.973, 16.009], [7.237, 9.408, 7.116], [6.646, 9.798, 11.635], [10.223, 1.837, 10.211], [2.736, 2.586, 12.23], [3.229, 7.18, 5.548], [1.272, 0.677, 5.288], [8.908, 8.76, 10.65], [6.761, 4.566, 11.075], [6.361, 8.704, 9.345], [8.555, 7.24, 18.237], [0.998, 3.66, 18.21], [8.81, 3.57, 17.913], [10.041, 5.313, 23.752], [1.984, 5.319, 23.791], [7.552, 3.571, 21.983], [8.925, 10.311, 15.103], [0.836, 0.064, 23.372], [6.236, 8.478, 18.923], [10.078, 3.563, 21.794], [1.985, 8.812, 23.791], [0.327, 5.107, 15.253], [4.785, 5.325, 23.733], [10.111, 10.375, 19.67], [3.416, 8.818, 22.257], [10.112, 3.668, 19.624], [1.469, 0.204, 16.648], [3.74, 8.835, 20.164], [4.787, 1.824, 23.735], [0.696, 8.726, 19.591], [10.078, 7.065, 21.795], [4.826, 7.07, 21.774], [2.018, 2.164, 16.141], [6.345, 3.366, 18.781], [8.669, 5.321, 22.279], [4.499, 8.56, 15.714], [8.668, 1.821, 22.279], [0.836, 7.066, 23.374], [7.554, 7.073, 21.983], [6.076, 0.073, 23.366], [4.785, 8.822, 23.731], [0.343, 7.048, 15.843], [0.837, 3.564, 23.374], [2.298, 0.065, 21.973], [4.825, 3.568, 21.778], [3.674, 5.088, 20.031], [0.926, 5.39, 20.053], [3.667, 6.747, 18.028], [6.078, 3.572, 23.366], [4.672, 2.013, 15.99], [7.638, 1.196, 16.358], [7.225, 5.323, 23.796], [0.736, 0.841, 18.514], [2.3, 3.568, 21.976], [10.041, 8.821, 23.751], [10.253, 7.023, 19.617], [6.215, 5.779, 19.709], [1.987, 1.814, 23.791], [9.849, 2.923, 14.036], [6.078, 7.072, 23.363], [8.871, 5.248, 19.998], [10.445, 9.045, 15.991], [4.806, 7.167, 19.6], [9.458, 4.893, 13.599], [10.204, 1.026, 16.026], [3.417, 1.817, 22.259], [7.228, 1.824, 23.801], [7.55, 0.074, 21.985], [7.425, 5.205, 18.341], [7.225, 8.824, 23.797], [3.416, 5.32, 22.259], [4.222, 0.152, 19.344], [2.297, 7.068, 21.972], [8.668, 8.823, 22.277], [8.691, 8.628, 20.232], [8.986, 1.836, 20.002], [3.795, 1.995, 20.063], [4.824, 0.071, 21.778], [10.045, 1.815, 23.747], [10.076, 0.061, 21.792], [2.257, 5.245, 18.482], [7.573, 1.685, 18.22], [0.277, 9.027, 11.69], [5.072, 3.705, 12.766], [0.729, 6.53, 17.76], [7.504, 8.931, 15.734], [0.633, 4.358, 12.393], [5.768, 6.63, 14.197], [9.827, 10.339, 13.26], [10.48, 3.148, 16.168], [6.571, 6.027, 16.727], [4.864, 3.57, 19.874], [3.222, 10.444, 17.729], [4.714, 7.037, 12.196], [5.897, 0.643, 18.435], [2.42, 10.048, 15.009], [5.623, 0.054, 15.997], [4.429, 6.257, 15.956], [3.48, 4.261, 17.065], [0.973, 7.056, 12.307], [7.226, 7.171, 15.218], [0.302, 2.004, 12.273]]}, "structure_after_r2SCAN": {"cell_angstrom": [10.5, 10.5, 29.0], "elements": "Si O O O O O Si O O O O O Si Si O Si O O O Si O O O Si O Si Si Si O O Si Si O Si Si Si O O O Si Si O Si O O Si O O O O O Si O Si O O O O Si O Si O Si O O O O O O O O O O O O O O O Hf Hf O O O O O Hf Hf Hf Hf O O O O O O O Hf O Hf Hf O Hf O Hf Hf O O O O O Hf O O O O O O Hf O O O Hf O O Hf Hf O Hf O O Hf O Hf Hf O Hf O O O O O O Hf Hf Eu O O O O O O Eu O Ga O Eu O O Eu Eu O O Ga Eu", "tags": "11011111001111111000010010000111011000100000100000101010101000101110011111122212122121211121221121222221222111211212211212111112221221221112221111111111111111111111", "positions_angstrom": [[3.396, 0.988, 11.393], [3.103, 5.075, 12.359], [5.498, 1.942, 7.768], [3.636, 8.134, 13.03], [7.593, 4.166, 13.51], [3.55, 7.251, 10.304], [2.428, 6.608, 9.411], [3.302, 3.742, 14.58], [8.62, 5.064, 6.668], [3.021, 6.167, 7.975], [6.872, 0.146, 13.856], [7.082, 7.181, 11.271], [3.202, 8.345, 14.545], [6.678, 3.568, 12.36], [9.032, 6.457, 14.62], [7.86, 5.772, 10.793], [8.343, 9.765, 18.138], [2.45, 4.68, 5.766], [6.457, 4.384, 7.997], [3.416, 8.642, 6.229], [3.221, 0.674, 7.408], [8.204, 5.863, 9.228], [1.993, 8.897, 7.025], [6.089, 3.212, 6.946], [9.137, 5.523, 11.668], [8.752, 9.887, 7.29], [2.376, 6.126, 6.46], [6.188, 8.374, 7.78], [5.011, 3.895, 5.942], [4.756, 0.553, 12.173], [1.524, 5.378, 11.78], [6.396, 0.55, 12.361], [9.232, 0.253, 5.991], [7.49, 8.656, 10.549], [3.553, 3.624, 12.978], [0.744, 7.982, 7.552], [3.233, 3.182, 7.761], [9.786, 8.64, 7.463], [1.147, 7.665, 9.129], [7.53, 5.58, 7.784], [8.826, 3.444, 6.57], [0.48, 1.343, 7.608], [0.002, 1.269, 6.049], [3.533, 9.895, 5.199], [1.716, 5.352, 10.17], [3.462, 3.5, 6.162], [7.404, 2.807, 6.098], [4.726, 8.61, 7.163], [8.807, 0.345, 8.61], [3.287, 2.171, 5.255], [2.271, 7.045, 15.08], [3.953, 1.818, 8.31], [2.066, 0.08, 11.456], [2.821, 0.724, 5.802], [3.81, 1.52, 9.892], [9.991, 2.781, 5.642], [6.979, 2.023, 11.934], [9.069, 2.975, 8.112], [7.76, 8.259, 18.508], [6.768, 6.92, 7.362], [9.789, 1.638, 8.669], [0.836, 6.633, 6.622], [3.393, 2.654, 15.879], [7.237, 9.408, 7.116], [6.964, 9.888, 11.42], [10.27, 1.791, 10.189], [2.842, 2.339, 12.264], [3.229, 7.18, 5.548], [1.272, 0.677, 5.288], [9.063, 8.61, 10.397], [6.698, 4.641, 11.097], [6.364, 8.6, 9.359], [8.514, 6.884, 17.969], [0.94, 3.323, 18.023], [8.734, 3.248, 17.745], [9.968, 4.961, 23.461], [1.911, 4.967, 23.5], [7.479, 3.218, 21.692], [8.86, 10.029, 14.792], [0.763, -0.289, 23.081], [6.169, 8.091, 18.63], [10.005, 3.21, 21.503], [1.912, 8.46, 23.5], [0.336, 4.808, 15.14], [4.712, 4.973, 23.442], [10.01, 10.03, 19.374], [3.343, 8.465, 21.965], [10.043, 3.35, 19.389], [1.399, -0.145, 16.344], [3.683, 8.49, 19.887], [4.714, 1.472, 23.443], [0.614, 8.414, 19.354], [10.005, 6.712, 21.504], [4.754, 6.717, 21.483], [1.984, 1.857, 15.906], [6.279, 3.007, 18.53], [8.596, 4.968, 21.988], [4.492, 8.23, 15.554], [8.595, 1.468, 21.988], [0.763, 6.713, 23.082], [7.481, 6.72, 21.692], [6.004, -0.279, 23.075], [4.712, 8.47, 23.439], [0.356, 6.784, 15.648], [0.764, 3.212, 23.082], [2.225, -0.287, 21.682], [4.753, 3.216, 21.487], [3.561, 4.766, 19.808], [0.828, 5.06, 19.819], [3.592, 6.384, 17.784], [6.005, 3.219, 23.075], [4.658, 1.728, 15.719], [7.739, 0.944, 16.188], [7.152, 4.97, 23.505], [0.508, 0.534, 18.128], [2.227, 3.216, 21.685], [9.968, 8.469, 23.46], [10.188, 6.701, 19.354], [6.08, 5.382, 19.446], [1.914, 1.462, 23.5], [9.706, 2.731, 13.832], [6.005, 6.72, 23.072], [8.789, 4.937, 19.759], [10.473, 8.752, 15.867], [4.728, 6.824, 19.324], [9.544, 4.695, 13.461], [10.297, 0.689, 15.461], [3.344, 1.465, 21.968], [7.155, 1.472, 23.51], [7.477, -0.278, 21.693], [7.359, 4.845, 18.134], [7.152, 8.472, 23.506], [3.343, 4.968, 21.968], [4.167, -0.188, 19.084], [2.224, 6.715, 21.68], [8.595, 8.471, 21.986], [8.612, 8.272, 19.949], [8.903, 1.484, 19.766], [3.722, 1.64, 19.791], [4.752, -0.282, 21.486], [9.972, 1.462, 23.456], [10.003, -0.291, 21.501], [2.169, 4.911, 18.267], [7.512, 1.357, 18.028], [0.464, 8.748, 11.485], [5.119, 3.579, 12.77], [0.703, 6.233, 17.555], [7.501, 8.633, 15.556], [0.73, 4.089, 12.32], [5.817, 6.369, 14.019], [9.828, 10.001, 13.028], [10.337, 2.785, 16.002], [6.587, 5.668, 16.508], [4.754, 3.256, 19.556], [3.127, 10.159, 17.506], [4.865, 6.749, 11.983], [5.837, 0.29, 18.158], [2.455, 9.746, 14.767], [5.604, -0.266, 15.777], [4.397, 5.852, 15.69], [3.482, 3.819, 17.052], [0.965, 6.763, 12.369], [7.26, 6.85, 15.06], [0.372, 1.712, 12.24]]}, "run_times": ["melt and quench of 2 cells with the learned potential PET-MAD, 64 runs (164 atoms): 2,820 to 4,438 s each on 4 vCPUs (AMD EPYC, Intel Xeon).", "r²SCAN relaxation in VASP, 128 runs (164 atoms): 998 to 4,667 s each on 16 vCPUs (AMD EPYC, Intel Xeon).", "HSE06 single point in VASP, 4 runs (164 atoms): 1,735 to 1,908 s each on 16 vCPUs (AMD EPYC, Intel Xeon)."]}